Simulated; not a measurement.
{"formula": "Y5BiP6", "space_group": "C2/m", "property": "effective masses", "method": {"name": "r²SCAN without spin–orbit coupling or phonons, as the bare bands' conductivity masses, averaged over each edge's carriers at 300 K", "program": "The DFT code and BoltzTraP2 26.3.1", "known_error": "Our tests don't cover masses that fail their checks, or that are from a gap under 0.1 eV."}, "notes": ["Carrier masses, by BoltzTraP2 on the DFT code's bands in r²SCAN without spin–orbit coupling, whose gap is 0.07 eV. They are averaged over the carriers in all of a band edge's valleys at 300 K, with one relaxation time. Below, k is in the reciprocal axes of the conventional cell. The figures in these notes are only a guide, and aren't given as values.", "The remaining notes are on the crystal's structure and ground state.", "Without spin–orbit coupling, the gap in r²SCAN of a compound of Pb, Bi or Po can be far wider than the real one, as it is in PbTe and Bi₂Te₃."], "caution": "Some of these results are doubtful; see the notes after them.", "values": {"electron_mass_mₑ": null, "hole_mass_mₑ": null}, "structure": {"cell": {"a": 7.006, "b": 12.138, "c": 7.002, "beta": 109.48}, "sites": [["Y", "2a", 0, 0, 0], ["Y", "4g", 0, 0.3345, 0], ["Y", "4h", 0, 0.1674, 0.5], ["Bi", "2d", 0, 0.5, 0.5], ["P", "4i", 0.246, 0, 0.7542], ["P", "8j", 0.2465, 0.1693, 0.2475]], "relaxed_in": "r²SCAN", "starting_structure": "a calculated one from the Alexandria database"}, "ground_state": {"method": "r²SCAN", "program": "dft", "energy_above_hull_meV_per_atom": 68, "magnetic_order": "none"}, "notes_on_the_results": {"notes": ["Electrons, whose edge lies at the zone-boundary point k = (0, 1, 0): 0.19 mₑ along [101], 0.21 along b and 0.56 along [10−1], with a harmonic mean of 0.25. Their density-of-states mass, with all bands and valleys, is 0.41 mₑ. At the edge's own wavevector, the next band lies 2.28 eV higher. Among the states within 0.1 eV of the edge, that vertical distance falls to about 1.07 eV.", "Holes, whose edge lies at Γ: 0.35 mₑ along [10−1], 0.41 along [101] and 0.47 along b, with a harmonic mean of 0.40. Their density-of-states mass, with all bands and valleys, is 0.52 mₑ. At the edge's own wavevector, the next band lies 0.02 eV lower. Among the states within 0.1 eV of the edge, that vertical distance falls to about 0.01 eV.", "With a gap under 0.1 eV the masses are unsure, since a slight error in the levels could close it, or change a light mass greatly."]}, "run_times": {"this_property": ["r²SCAN single point with band energies, 6 runs (12 atoms, 192 k-points): from 13 s (bands at 64 k-points) to 29 s (bands at 320 k-points) on 16 vCPUs, summing to 1.7 min.", "BoltzTraP2, band interpolation and Boltzmann transport (12 atoms, 5 bands, 703 irreducible k-points): 24 s on 4 vCPUs (AMD EPYC).", "Together these used 28 vCPU-minutes."]}}